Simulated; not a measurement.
{"formula": "YAl3N4", "space_group": "Cm", "property": "a dopant's or impurity's charge states, levels and formation energy", "of": {"defect": "C on N's site", "site": ["N", "2a", 0.5731, 0, 0.2669]}, "series": ["Guests on N's site in YAl3N4 (Cm)", "C on N's site in different crystals"], "results": {"r²SCAN": {"method": {"name": "r²SCAN supercell at one k-point, searched from several starting structures in PBEsol, corrected for its size, and set against HSE06's band edges, with the energies of the states that are stable or nearly so from a larger supercell of 144 atoms", "program": "VASP 6.6.1 for the supercells and the alignment of the band edges, and our DFT code for the host's permittivities, gap in HSE06 and competing phases, with our own scripts for the search, the relaxations and the size correction", "known_error": "As it's run here, 23 levels of single acceptors were 0.20 eV from measured ones on average, or 48% of their mean depth, and mostly too deep. It gave no value for 1 more, which may be the harder ones. The tests of the method as it's run here weren't blind: the calculation, and our rules for which values count, were refined after results on those cases had been seen, though nothing was fitted to them. With earlier builds and no larger supercell, a blind test missed our pass mark on 15 acceptors, whose depths were 0.20 eV from measured ones on average (75% of the mean depth), and mostly too large. Formation energies were checked only for 8 interstitial 3d metals in Si, and were 0.43 eV (16%) from measured ones on average, and mostly too low.", "formation_energies": "They are VASP's, all lowered by 0.09 eV, which is our DFT code's difference from it on single points at a charge of 0, each with its own elements. That is because VASP's PAW files here are lighter. At a charge of +4 the shifted energy still lies about 0.16 eV above our DFT code's."}, "values": {"host_band_gap_in_HSE06_eV": 3.71, "stable_charges": null, "transition_levels": [{"charges": "+3/+2", "above_valence_band_eV": 1.2, "below_conduction_band_eV": 2.51}, {"charges": "+2/+1", "above_valence_band_eV": null, "below_conduction_band_eV": null}, {"charges": "+1/0", "above_valence_band_eV": null, "below_conduction_band_eV": null}, {"charges": "0/-1", "above_valence_band_eV": 2.25, "below_conduction_band_eV": 1.46}], "formation_energy_with_fermi_level_at_valence_band_top_eV": {"+3": -2.62, "+2": -1.42, "+1": null, "0": 1.97, "-1": 4.22}, "formation_energy_with_fermi_level_in_mid_gap_eV": null, "growth_for_these_energies": {"favours_the_defect": "most", "chemical_potentials_from_elements_at_0_K_eV": {"C": 0.0, "N": -2.67}, "in_equilibrium_with": ["the phases into which the crystal would decompose, in its place", "elemental C", "solid YAl₃C₃ from the Materials Project", "solid AlN from the Materials Project", "solid YN from the Materials Project"]}, "unpaired_electrons": {"+3": 0, "+2": 1, "+1": 0, "0": 1, "-1": 0}, "capture_of_a_carrier": {"charge_before": -1, "captures": "hole", "zero_phonon_line_eV": 2.25, "mean_phonon_energy_meV": 67, "huang_rhys_factor": 8.4, "emission_peak_if_radiative_eV": 1.69, "emission_width_at_300_K_eV": 0.49}}, "bader_charges": {"method": "Bader's partition of r²SCAN's density in our DFT code, on VASP's structures and spins, in units of e. They are usually much smaller than formal charges.", "doubt": "For this defect, or for many in silicon, our DFT code warned of the partition, or left some electrons in basins without a nucleus. So all these charges may be far off.", "by_the_cell's_charge": {"+4": {"guest": 0.6, "nearest_neighbours": [{"element": "N", "count": 1, "mean_charge": -1.72, "in_the_perfect_crystal": -2.46}]}, "+3": {"guest": 0.44, "nearest_neighbours": [{"element": "N", "count": 1, "mean_charge": -1.7, "in_the_perfect_crystal": -2.46}]}, "+2": {"nearest_neighbours": [{"element": "N", "count": 1, "mean_charge": -1.88, "in_the_perfect_crystal": -2.36}]}, "0": {"guest": -2.06, "nearest_neighbours": [{"element": "Y", "count": 2, "mean_charge": 1.87, "in_the_perfect_crystal": 1.93}, {"element": "Al", "count": 2, "mean_charge": 2.46, "in_the_perfect_crystal": 2.48}]}, "−1": {"guest": -2.52, "nearest_neighbours": [{"element": "Y", "count": 2, "mean_charge": 1.82, "in_the_perfect_crystal": 1.93}, {"element": "Al", "count": 2, "mean_charge": 2.45, "in_the_perfect_crystal": 2.48}]}}}, "second_code": {"method": "Our DFT code repeated the stable states in r²SCAN as single points on VASP's structures and spins, with its own PAW files and its own energies of the elements. It then searched each for a lower electronic state, with the spin free and the atoms held. The structures, the band edges, any change in a larger supercell and any hydrogen-like estimate are taken from the first calculation, so those aren't checked.", "levels_above_valence_band": {"(+3/+2)": {"VASP_eV": 1.2, "dft_eV": 1.28, "difference_as_percent_of_the_gap": 2.2}, "(0/−1)": {"VASP_eV": 2.25, "dft_eV": 2.22, "difference_as_percent_of_the_gap": -0.6}}, "search_by_charge": {"+4": "It found no state more than 0.05 eV lower.", "+3": "It found no state more than 0.05 eV lower.", "+2": "It found no state more than 0.05 eV lower.", "0": "It found no state more than 0.05 eV lower.", "−1": "It found no state more than 0.05 eV lower."}}, "g0w0": {"method": "Our DFT code ran G₀W₀ from r²SCAN, without spin–orbit coupling, on the host's own cell, with a k-mesh of 4×3×4, and on the defect's closed shells, with the supercell's 72 sites and one k-point. A closed shell's quasiparticle gives the level with the atoms held, and our own code corrects that for the cell's size, taking its charge as a point. VASP's energy of the relaxation that follows is added where an electron leaves, and subtracted where one arrives. A level that takes several electrons at once is the mean of its steps. These levels weren't converged in the cell's size or checked against measurements, and a d or f level can depend strongly on the functional from which G₀W₀ starts.", "host's_gap_eV": 4.09, "levels": {"(+3/+2)": {"r²SCAN's_level_as_percent_of_HSE06's_gap": 32, "G₀W₀'s_level_above_its_valence_band_eV": 1.23, "as_percent_of_its_gap": 30, "steps": [{"from_charge": 3, "to_charge": 2, "G₀W₀'s_level_with_the_atoms_held_eV": 2.18, "change_in_a_larger_supercell_eV": 0.11}]}, "(0/−1)": {"r²SCAN's_level_as_percent_of_HSE06's_gap": 61, "G₀W₀'s_level_above_its_valence_band_eV": 2.3, "as_percent_of_its_gap": 56, "steps": [{"from_charge": -1, "to_charge": 0, "G₀W₀'s_level_with_the_atoms_held_eV": 1.76, "change_in_a_larger_supercell_eV": -0.02}]}}}}, "HSE06": {"method": {"name": "HSE06 supercell at one k-point, with the atoms relaxed from where r²SCAN left them after a search in PBEsol, and corrected for its size, with r²SCAN's changes of energy in a larger supercell of 144 atoms", "program": "Our DFT code, after the semilocal runs in VASP 6.6.1, with our own scripts for the search, the relaxations and the size correction", "known_error": "As it's run here, 22 levels of single acceptors were 0.12 eV from measured ones on average, or 29% of their mean depth. It gave no value for 2 more, which may be the harder ones. The tests of the method as it's run here weren't blind: the calculation, and our rules for which values count, were refined after results on those cases had been seen, though nothing was fitted to them."}, "values": {"host_band_gap_eV": 3.73, "stable_charges": null, "transition_levels": [{"charges": "+3/+2", "above_valence_band_eV": 1.41, "below_conduction_band_eV": 2.32}, {"charges": "+2/0", "above_valence_band_eV": null, "below_conduction_band_eV": null}, {"charges": "0/-1", "above_valence_band_eV": 2.11, "below_conduction_band_eV": 1.62}], "capture_of_a_carrier": {"charge_before": -1, "captures": "hole", "zero_phonon_line_eV": 2.11, "relaxation_energy_eV": 0.57, "mean_phonon_energy_meV": 70, "huang_rhys_factor": 8.1, "classical_barrier_to_nonradiative_capture_eV": 1.06, "emission_peak_if_radiative_eV": 1.55, "emission_width_at_300_K_eV": 0.5}}}, "DD-RSH-CAM": {"method": {"name": "DD-RSH-CAM supercell at one k-point, with the atoms relaxed from where r²SCAN left them after a search in PBEsol, and corrected for its size, with r²SCAN's changes of energy in a larger supercell of 144 atoms", "program": "Our DFT code, after the semilocal runs in VASP 6.6.1, with our own scripts for the search, the relaxations and the size correction", "known_error": "As it's run here, 20 levels of single acceptors were 0.53 eV from measured ones on average, or 122% of their mean depth, and mostly too deep. We count that as a miss. It gave no value for 4 more, which may be the harder ones. The tests of the method as it's run here weren't blind: the calculation, and our rules for which values count, were refined after results on those cases had been seen, though nothing was fitted to them."}, "values": {"host_band_gap_eV": 4.26, "stable_charges": null, "transition_levels": [{"charges": "+3/0", "above_valence_band_eV": null, "below_conduction_band_eV": null}, {"charges": "0/-1", "above_valence_band_eV": 2.63, "below_conduction_band_eV": 1.63}], "capture_of_a_carrier": {"charge_before": -1, "captures": "hole", "zero_phonon_line_eV": 2.63, "relaxation_energy_eV": 0.57, "mean_phonon_energy_meV": 71, "huang_rhys_factor": 8.1, "classical_barrier_to_nonradiative_capture_eV": 1.84, "emission_peak_if_radiative_eV": 2.06, "emission_width_at_300_K_eV": 0.51}}}}, "explaining_quantities": {"about": "These are for the first supercell, and the charges that came out stable, except those whose energy is only an estimate. Each functional relaxes from the last one's structure, and stops once it's predicted to gain under 8 meV more (16 in r²SCAN, after its first step), so distances may be a few hundredths of an Å off its own minimum, or still the last one's. One k-point can split bonds that should be equal, by as much as 6% for a soft centre in a narrow gap, and so a splitting of that size doesn't show a real distortion. A guest's move off its site may be false too. Orbitals are Kohn–Sham ones at the supercell's one k-point, which misses the band edges, and count from that functional's own valence-band top with no correction for the cell's charge, so they aren't transition levels. The nearest atoms needn't all be bonded.", "host_band_edges_on_r²SCAN's_structure_with_the_mean_potentials_aligned": {"r²SCAN": {"valence_band_top_eV": 0.0, "conduction_band_bottom_eV": 2.99}, "HSE06": {"valence_band_top_eV": -0.67, "conduction_band_bottom_eV": 3.04}}, "host_static_permittivity_in_r²SCAN_principal_values": [9.7, 9.8, 11.6], "r²SCAN": {"moments_and_shares": "within VASP's atomic spheres", "nearest_atoms_of_the_replaced_atom_Å": {"Al": [1.85, 1.86], "Y": [2.13, 2.13]}, "by_charge": {"+4": {"is_settled": false, "nearest_atoms_Å": {"N": [1.2], "Al": [2.44, 2.79], "Y": [2.76]}, "guest_off_its_site_Å": 2.34, "largest_move_of_a_host_atom_Å": 0.99, "the_cell's_moment_μB": 1, "moment_on_the_guest_μB": 0.03, "highest_filled_orbital": {"eV": 0.15, "percent_on_the_guest": 4}, "lowest_empty_orbital": {"eV": 1.59, "percent_on_the_guest": 10}}, "+3": {"is_settled": false, "nearest_atoms_Å": {"Al": [2.38, 2.44], "Y": [2.75]}, "guest_off_its_site_Å": 2.34, "the_cell's_moment_μB": 0, "highest_filled_orbital": {"eV": 0.37, "percent_on_the_guest": 3}, "lowest_empty_orbital": {"eV": 1.9, "percent_on_the_guest": 42}}, "+2": {"is_settled": false, "nearest_atoms_Å": {"N": [1.45], "Al": [1.97, 2.04], "Y": [2.5]}, "guest_off_its_site_Å": 0.85, "largest_move_of_a_host_atom_Å": 0.57, "the_cell's_moment_μB": 1, "moment_on_the_guest_μB": 0.37, "highest_filled_orbital": {"eV": 0.42, "percent_on_the_guest": 37}, "lowest_empty_orbital": {"eV": 2.19, "percent_on_the_guest": 36}}, "0": {"is_settled": false, "no_atom_moved_in_this_functional": true, "nearest_atoms_Å": {"Al": [1.93, 1.95], "Y": [2.18]}, "guest_off_its_site_Å": 0.04, "largest_move_of_a_host_atom_Å": 0.11, "the_cell's_moment_μB": 1, "moment_on_the_guest_μB": 0.39, "highest_filled_orbital": {"eV": 0.43, "percent_on_the_guest": 30}, "lowest_empty_orbital": {"eV": 1.77, "percent_on_the_guest": 36}}, "-1": {"is_settled": false, "nearest_atoms_Å": {"Al": [1.89, 1.9], "Y": [2.11, 2.12]}, "guest_off_its_site_Å": 0.13, "largest_move_of_a_host_atom_Å": 0.07, "the_cell's_moment_μB": 0, "highest_filled_orbital": {"eV": 1.23, "percent_on_the_guest": 36}, "lowest_empty_orbital": {"eV": 3.83, "percent_on_the_guest": 1}}}}, "HSE06": {"moments_and_shares": "Hirshfeld's and Voronoi's, in our DFT code", "nearest_atoms_of_the_replaced_atom_Å": {"Al": [1.85, 1.86], "Y": [2.12, 2.12]}, "by_charge": {"+4": {"is_settled": false, "nearest_atoms_Å": {"Al": [2.49, 2.78], "Y": [2.8]}, "guest_off_its_site_Å": 2.38, "largest_move_of_a_host_atom_Å": 1.02, "the_cell's_moment_μB": 1, "moment_on_the_guest_μB": 0.04, "highest_filled_orbital": {"eV": 0.46, "percent_on_the_guest": 4}, "lowest_empty_orbital": {"eV": 2.42, "percent_on_the_guest": 8}}, "+3": {"is_settled": false, "nearest_atoms_Å": {"Al": [2.46, 2.49], "Y": [2.81]}, "guest_off_its_site_Å": 2.4, "largest_move_of_a_host_atom_Å": 0.99, "the_cell's_moment_μB": 0, "highest_filled_orbital": {"eV": 0.65, "percent_on_the_guest": 3}, "lowest_empty_orbital": {"eV": 3.11, "percent_on_the_guest": 28}}, "+2": {"is_settled": false, "nearest_atoms_Å": {"N": [1.46], "Al": [1.97, 2.04], "Y": [2.48]}, "guest_off_its_site_Å": 0.84, "largest_move_of_a_host_atom_Å": 0.56, "the_cell's_moment_μB": 1, "moment_on_the_guest_μB": 0.51, "highest_filled_orbital": {"eV": 0.53, "percent_on_the_guest": 44}, "lowest_empty_orbital": {"eV": 2.93, "percent_on_the_guest": 45}}, "0": {"is_settled": false, "nearest_atoms_Å": {"Al": [1.93, 1.96], "Y": [2.16, 2.18]}, "guest_off_its_site_Å": 0.04, "largest_move_of_a_host_atom_Å": 0.11, "the_cell's_moment_μB": 1, "moment_on_the_guest_μB": 0.57, "highest_filled_orbital": {"eV": 0.54, "percent_on_the_guest": 45}, "lowest_empty_orbital": {"eV": 2.65, "percent_on_the_guest": 54}}, "-1": {"is_settled": false, "nearest_atoms_Å": {"Al": [1.89, 1.9], "Y": [2.12, 2.13]}, "guest_off_its_site_Å": 0.11, "largest_move_of_a_host_atom_Å": 0.08, "the_cell's_moment_μB": 0, "highest_filled_orbital": {"eV": 1.38, "percent_on_the_guest": 55}, "lowest_empty_orbital": {"eV": 4.6, "percent_on_the_guest": 1}}}}, "DD-RSH-CAM": {"moments_and_shares": "Hirshfeld's and Voronoi's, in our DFT code", "nearest_atoms_of_the_replaced_atom_Å": {"Al": [1.85, 1.86], "Y": [2.12, 2.12]}, "by_charge": {"+5": {"is_settled": false, "nearest_atoms_Å": {"Al": [2.35], "Y": [2.79, 2.81]}, "guest_off_its_site_Å": 2.23, "largest_move_of_a_host_atom_Å": 1.04, "the_cell's_moment_μB": 0, "highest_filled_orbital": {"eV": -0.21, "percent_on_the_guest": 0}, "lowest_empty_orbital": {"eV": 2.64, "percent_on_the_guest": 7}}, "+4": {"is_settled": false, "nearest_atoms_Å": {"Al": [2.52, 2.78], "Y": [2.83]}, "guest_off_its_site_Å": 2.41, "largest_move_of_a_host_atom_Å": 1.04, "the_cell's_moment_μB": 1, "moment_on_the_guest_μB": 0.04, "highest_filled_orbital": {"eV": 0.58, "percent_on_the_guest": 4}, "lowest_empty_orbital": {"eV": 3.12, "percent_on_the_guest": 7}}, "+3": {"is_settled": false, "nearest_atoms_Å": {"Al": [2.48, 2.53], "Y": [2.85]}, "guest_off_its_site_Å": 2.43, "largest_move_of_a_host_atom_Å": 1.0, "the_cell's_moment_μB": 0, "highest_filled_orbital": {"eV": 0.81, "percent_on_the_guest": 3}, "lowest_empty_orbital": {"eV": 3.92, "percent_on_the_guest": 24}}, "0": {"is_settled": false, "nearest_atoms_Å": {"Al": [1.94, 1.96], "Y": [2.17, 2.18]}, "guest_off_its_site_Å": 0.04, "largest_move_of_a_host_atom_Å": 0.11, "the_cell's_moment_μB": 1, "moment_on_the_guest_μB": 0.58, "highest_filled_orbital": {"eV": 0.66, "percent_on_the_guest": 47}, "lowest_empty_orbital": {"eV": 3.52, "percent_on_the_guest": 53}}, "-1": {"is_settled": false, "nearest_atoms_Å": {"Al": [1.89, 1.9], "Y": [2.13, 2.13]}, "guest_off_its_site_Å": 0.11, "largest_move_of_a_host_atom_Å": 0.08, "the_cell's_moment_μB": 0, "highest_filled_orbital": {"eV": 1.51, "percent_on_the_guest": 56}, "lowest_empty_orbital": {"eV": 5.21, "percent_on_the_guest": 1}}}}}, "structure": {"host": {"relaxed_in": "r²SCAN", "relaxed_by": "our DFT code", "cell": {"a": 11.845, "b": 3.271, "c": 5.736, "beta": 118.34}, "sites": [["Y", "2a", 0, 0, 0], ["Al", "2a", 0.2359, 0, 0.8852], ["Al", "2a", 0.4979, 0, 0.4855], ["Al", "2a", 0.7508, 0, 0.414], ["N", "2a", 0.053, 0, 0.6809], ["N", "2a", 0.3036, 0, 0.2896], ["N", "2a", 0.5731, 0, 0.2669], ["N", "2a", 0.7878, 0, 0.784]], "starting_structure": "an ordered model of a disordered alloy, made by putting other elements into a structure from the Materials Project or the Crystallography Open Database and relaxing it with the learned potential PET-OMat"}, "defect_in_r²SCAN": {"supercell_vectors_Å": [[0.0, -9.812, 0.0], [9.133, 0.0, 5.029], [-8.634, -4.906, 5.067]], "the_16_nearest_atoms_from_the_guest_by_charge_Å": {"+4, not settled": [["N", -1.13, -0.05, 0.41], ["Al", 1.71, -0.01, 1.74], ["Y", 2.1, 1.47, -1.03], ["Al", -0.64, -0.01, -2.71], ["Y", 2.11, -1.5, -1.04], ["N", 0.27, 1.61, -2.34], ["N", 0.28, -1.62, -2.34], ["Al", -2.04, 1.88, 1.02], ["Al", -2.04, -1.9, 1.02], ["N", 1.13, 1.65, 2.25], ["N", 1.13, -1.67, 2.25], ["N", -0.92, 3.26, 0.3], ["N", -0.93, -3.29, 0.3], ["Al", 0.86, 3.28, 1.25], ["Al", 0.86, -3.31, 1.25], ["Al", -0.61, 3.26, -1.82]], "+3, not settled": [["N", -1.1, -0.02, 0.5], ["Al", -0.57, 0.0, -2.31], ["Al", 1.7, 0.0, 1.74], ["Y", 2.1, 1.49, -0.97], ["Y", 2.11, -1.48, -0.97], ["N", 0.29, -1.65, -2.29], ["N", 0.28, 1.66, -2.29], ["Al", -2.07, -1.87, 1.08], ["Al", -2.06, 1.88, 1.09], ["N", 1.11, -1.65, 2.33], ["N", 1.11, 1.66, 2.33], ["N", -0.94, -3.27, 0.37], ["N", -0.94, 3.27, 0.37], ["Al", 0.86, -3.28, 1.33], ["Al", 0.87, 3.28, 1.33], ["N", -2.34, 0.0, -2.83]], "+2, not settled": [["N", 0.64, 0.0, 1.3], ["Al", 1.96, 0.0, -0.21], ["Al", -1.98, 0.0, 0.47], ["Y", -0.42, -1.49, -1.95], ["Y", -0.43, 1.49, -1.96], ["N", -1.77, -1.69, 1.34], ["N", -1.77, 1.69, 1.34], ["Al", -0.17, -1.79, 2.32], ["Al", -0.17, 1.79, 2.32], ["N", 2.51, 1.71, -0.75], ["N", 2.51, -1.71, -0.75], ["N", -0.3, 3.21, -0.81], ["N", -0.3, -3.22, -0.81], ["Al", 1.44, 3.28, -0.08], ["Al", 1.44, -3.29, -0.08], ["N", -3.54, 0.0, -0.66]], "0, not settled": [["Al", -1.58, 0.04, 1.09], ["Al", 1.8, 0.03, 0.74], ["Y", -0.13, 1.64, -1.41], ["Y", -0.14, -1.63, -1.44], ["N", 1.19, 0.04, 2.62], ["N", -1.36, -1.6, 2.07], ["N", -1.36, 1.67, 2.08], ["N", 2.71, -1.62, 0.09], ["N", 2.71, 1.68, 0.09], ["N", 0.01, -3.23, -0.03], ["N", 0.0, 3.27, -0.03], ["N", -3.31, 0.04, 0.1], ["Al", 0.27, -1.58, 3.09], ["Al", 0.26, 1.66, 3.1], ["Al", -2.94, 0.04, -1.94], ["N", -2.08, -1.6, -2.48]], "-1, not settled": [["Al", -1.47, 0.0, 1.19], ["Al", 1.72, 0.0, 0.8], ["Y", -0.12, -1.68, -1.27], ["Y", -0.11, 1.69, -1.28], ["N", 1.18, 0.0, 2.73], ["N", -1.35, 1.64, 2.23], ["N", -1.35, -1.64, 2.24], ["N", 2.74, -1.65, 0.23], ["N", 2.75, 1.66, 0.24], ["N", -3.28, 0.0, 0.25], ["N", 0.04, -3.29, 0.14], ["N", 0.04, 3.29, 0.15], ["Al", -2.9, 0.0, -1.77], ["N", -2.07, 1.65, -2.32], ["N", -2.07, -1.65, -2.33], ["N", 1.41, -1.64, -2.86]]}}}, "notes": {"on all the methods": ["Charges from +5 to −1 were calculated, in a supercell of 72 atoms whose images lie 9.8 Å apart. There, at one mean-value k-point, away from Γ, VASP relaxed 234 defect structures with PBEsol, and then, with r²SCAN, the best at each charge that the defect held. A relaxation stops, often at its first step in the second functional, once it is predicted to gain under 4 meV more in the first or 8 meV in the second (16 after its first step), and that gain is counted. One that runs out of steps may have up to 50 meV left. The size correction (after Kumagai and Oba) uses a static permittivity of 9.7 to 11.6 by axis. Of the structures in PBEsol, 68 began from random distortions on the reported site, at charges of +5, +4, +3, +2, +1, 0 and −1, and three of these came to no usable end. Where PBEsol left other forms near the best there, the lowest few were relaxed in r²SCAN too. Last, twelve in PBEsol began from the best structure of a nearby charge. That stage, with its finds carried to nearby charges, lowered the first supercell's own state by 0.27 eV at +5. Each of three sites of N had its own search through the charges. The numbers here are for the site N3, on which the defect costs least in r²SCAN, to within 0.05 eV, at a charge of +2. Of the four sites that N has, only three were calculated.", "The levels on the other sites are only for information, and are from r²SCAN's energies in the first supercell, counted from HSE06's valence-band top.", "Only the nearest neighbours are listed, so longer bonds may be left out.", "An element's sites are numbered in the order in which the structure lists them.", "Every value leaves out spin–orbit coupling, which in r²SCAN hardly changes the host's gap.", "The host was relaxed with its symmetry kept. On a coarser k-mesh that both codes took, VASP's gap with the supercell's PAW files differs from our DFT code's in HSE06 by −0.021 eV (−0.6%), and in DD-RSH-CAM by −0.032 eV (−0.8%).", "DD-RSH-CAM's share of exact exchange comes from the electronic permittivity in r²SCAN, and wasn't made self-consistent. Fitted to the screening in the random-phase approximation on r²SCAN's bands, its inverse range is 1.39 Å⁻¹.", "The search can still miss a lower structure. In 91 settled defects of a random sample, twelve further random starting structures at each charge that they held lowered the least energy at some Fermi level by over 0.1 eV in 11, in r²SCAN's first supercell. The median of those falls was 0.4 eV (17% of the gap), and the largest 1.9 eV. Counting unstable charges too, 27 of 424 states fell by over 0.1 eV. This record's values include no such further random structures.", "At a charge of +5, the stage with random starts replaced the search's earlier state, for a gain of under 0.5 eV. That earlier state didn't go on to any larger supercell or hybrid, where it could be the lower. ", "To scale any error here, 0.1 eV is 2.7% of this crystal's gap in HSE06. The tests and other runs of ours that the methods' notes cite mostly used earlier builds of the programs."], "on r²SCAN": ["Aligned by the mean electrostatic potential, HSE06's valence-band top lies 0.67 eV below r²SCAN's, and its conduction-band bottom 0.05 eV above r²SCAN's, whose gap is 2.99 eV with the supercell's settings. Unless it is said below, a deep level stays put while those edges move, so its depth changes by that edge's shift.", "With r²SCAN, VASP also relaxed the states that are stable or nearly so in a larger supercell, of 144 atoms whose images lie 12.4 Å apart, and corrected them likewise. That changed their energies by −0.35 eV at +5, −0.32 eV at +4, −0.19 eV at +3, −0.08 eV at +2, −0.04 eV at +1, 0.00 eV at 0, +0.01 eV at 0 with the hole trapped and −0.02 eV at −1. The results include those changes, while the structures and the relaxation that follows a capture are the first cell's. Any other charge takes the change of the nearest one that was repeated without a trapped carrier. Counting from the valence-band top, the first cell alone gave (+4/+3) at 0.45 eV; (+3/+2) at 1.09 eV; (+2/0) at 1.65 eV; (0/−1) at 2.27 eV. Not all of that is settled. A still larger cell might move (+4/+3) and (+3/+2) by up to as much again, either way.", "At a charge of −1, it has 2 Al at 1.89 Å and 2 Y at 2.12 Å, where N had 2 Al at 1.85 Å and 2 Y at 2.12 Å. At a charge of +2, with one unpaired electron and 57% of the atoms' spin on one C, it has 1 N at 1.45 Å and 2 Al at 1.97 to 2.04 Å, where N had 2 Al at 1.85 Å and 2 Y at 2.12 Å (of which 2 Y are now 2.50 Å away), and lies 0.9 Å off the site. At a charge of +4, with one unpaired electron and 49% of the atoms' spin on two Y, it has 1 N at 1.20 Å, where N had 2 Al at 1.85 Å and 2 Y at 2.12 Å (of which 2 Y are now 2.76 to 2.79 Å away and 2 Al are now 2.44 to 4.77 Å away), and lies 2.3 Å off the site, and 2 Al atoms have moved 0.9 to 1.0 Å off their sites.", "These energies put the crystal 276 meV per atom above its competing phases of other formulas, so it is taken as level with them, which narrows the chemical potentials' range or fixes them.", "At a charge of −1 the defect can capture a hole from the valence-band top, which frees 2.25 eV. The atoms then move, by 1.5 amu^½ Å in mass-weighted distance, and give 0.56 eV to phonons, so the emission peaks at 1.69 eV. Of that relaxation, 0.21 eV is the correction for the cell's size, mostly for the ions' polarisation beyond it. The motion and its forces are only those within the cell. By the forces that set off that motion, the phonons' mean energy is 67 meV, and so the Huang–Rhys factor is 8.4. That makes the band 0.46 eV wide at half its height in the cold, and 0.49 eV at 300 K. The two states' parabolas cross 1.3 eV up, which is the classical barrier to capture without light. Any error in HSE06's gap passes into these energies. Stiff modes rule the phonons' mean energy, so the Huang–Rhys factor is a lower bound. The hole is taken from its band's edge, though by this method it first traps itself in this crystal, by perhaps 0.18 eV, which would lower the zero-phonon line by as much. In our tests of an earlier version of this method in GaN, emission peaks were 0.15 to 0.9 eV too low, or 4 to 26% of its gap.", "At a charge of +5 the search's last stage found a form 0.5 eV lower in PBEsol. It isn't counted, since it moved atoms too far out for this cell, may have distorted the crystal as a whole, or didn't settle in r²SCAN, so such a state isn't ruled out, and the energy and levels at that charge may be off by as much.", "At a charge of +4 the last hole lies on the host, is repelled by the defect, and is bound by less than the valence-band top moves from r²SCAN to HSE06, so that charge isn't counted. The closed shell at a charge of +1 came out unstable beside a stable open one, from whose structure it may not have been started. So a lower form or spin of it may have been missed, and its energy and levels aren't settled. That charge may be the lowest in mid-gap, so the energy there isn't settled. Whether a charge more positive than +3 is stable isn't known, since that turns on an energy that this method can't give.", "These numbers aren't settled, and are only for information. The charges that came out stable are +4, +3, +2, 0 and −1. With the Fermi level at the valence-band top, the formation energy came out at −3.03 eV at a charge of +5, −3.19 eV at +4 and 0.40 eV at +1. Counted from the valence-band top, the runs put the level (+4/+3) at 0.57 eV and the level (+2/0) at 1.70 eV. In mid-gap the formation energy came out at 1.97 eV.", "N₂ is taken as no richer than at 1000 K and 1 bar, and all else is at 0 K. With the Fermi level less than 0.87 eV above the valence-band top its energy is below zero, so it would form until it had pushed the Fermi level back. No growth is in equilibrium with so unstable a crystal. ", "The size correction reaches 1.7 eV in the first supercell, so the energy at a charge of +3 is less sure. Its structure at a charge of +1 isn't described here, and may differ by bonds that are broken or made. HSE06 often makes so wide a gap too narrow, by a few tenths of an eV or, in the widest, by over 2 eV, so levels may lie further from one edge or both than is given, and one just inside the true gap may be missed. The edges' error also passes into the formation energies of charged states, and of those with a shallow or localised carrier.", "The chemical potentials rest on energies at 0 K in r²SCAN, by our DFT code, of the elements, the host and any competing phases, each relaxed within its symmetry and searched for lower magnetic states in small cells. Those phases were picked from lists of known and predicted crystals by earlier calculations and learned potentials' estimates, so one may have been missed. Unmeasured cells that seem to be only the host with a little of the guest weren't counted.", "At a charge of +3 and +4 it has moved so far that it is really an interstitial beside a vacancy."], "on HSE06": ["Our DFT code then relaxed the perfect cell and eight of the defect's structures in HSE06, on the same lattice. The perfect cell's atoms moved by up to 0.01 Å, which gained 0.02 eV, and the defect's structures were given the same moves beforehand. The valence-band top and the gap of 3.73 eV are HSE06's by our DFT code for the crystal's own cell, whose atoms were relaxed likewise, but on a k-mesh and with its symmetry kept. That widened the gap by 0.02 eV.", "The study in r²SCAN has these doubts. At a charge of +4 the last hole lies on the host, is repelled by the defect, and is bound by less than the valence-band top moves from r²SCAN to HSE06, so that charge isn't counted. The closed shell at a charge of +1 came out unstable beside a stable open one, from whose structure it may not have been started. So a lower form or spin of it may have been missed, and its energy and levels aren't settled. That charge may be the lowest in mid-gap, so the energy there isn't settled. Whether a charge more positive than +3 is stable isn't known, since that turns on an energy that this method can't give. The hybrid started only from its structures, so a level beside a charge of +1 isn't settled here either.", "A charge of +4 isn't counted, since in r²SCAN the last carrier at +4 lies on the host, and is repelled by the defect.", "At each structure's end our DFT code searched for a lower electronic state, with the net spin free. The atoms were held in that search, so it can miss a state that is lower only once they have moved. For the states that count it found none more than 0.03 eV lower.", "With r²SCAN, VASP also relaxed the states that are stable or nearly so in a larger supercell, of 144 atoms whose images lie 12.4 Å apart, and corrected them likewise. That changed their energies by −0.35 eV at +5, −0.32 eV at +4, −0.19 eV at +3, −0.08 eV at +2, −0.04 eV at +1, 0.00 eV at 0 and −0.02 eV at −1. HSE06 wasn't run in that cell, and its energies at those charges are given the same changes. A still larger cell might move a level by up to as much again, either way. Any other charge takes the change of the nearest one that was repeated without a trapped carrier. Where its own hole is spread and not trapped, that state takes the change of the one without it.", "As the Fermi level rises through the gap, the defect's charge seems to go from +4 to +3, then +2, then 0, then −1. (+4/+3) isn't settled, and came out 0.55 eV above the valence-band top and 3.18 eV below the conduction-band bottom. (+3/+2) lies 1.41 eV above the valence-band top and 2.32 eV below the conduction-band bottom. (+2/0) isn't settled, and came out 1.70 eV above the valence-band top and 2.03 eV below the conduction-band bottom. It takes more than one electron at once, but there the charge +1 lies 0.04 eV higher, so near that a negative U isn't shown. (0/−1) lies 2.11 eV above the valence-band top and 1.62 eV below the conduction-band bottom.", "Counting from the valence-band top, the study from r²SCAN's energies, in HSE06's gap of 3.71 eV on r²SCAN's structure, has (+4/+3) at 0.57 eV; (+3/+2) at 1.19 eV; (+2/0) at 1.70 eV; (0/−1) at 2.25 eV. Not all of that study's levels are settled.", "At a charge of −1, it has 2 Al at 1.89 Å and 2 Y at 2.13 Å, where N had 2 Al at 1.86 Å and 2 Y at 2.12 Å. At a charge of +2, with one unpaired electron and 51% of the atoms' spin on one C, it has 1 N at 1.46 Å and 2 Al at 1.97 to 2.04 Å, where N had 2 Al at 1.86 Å and 2 Y at 2.12 Å (of which 2 Y are now 2.48 Å away), and lies 0.8 Å off the site.", "The defect's own relaxation in HSE06 gained 0.07 eV at +5, 0.07 eV at +4, 0.08 eV at +3, 0.01 eV at +2, 0.01 eV at +1, 0.01 eV at 0 and 0.01 eV at −1.", "At a charge of −1 the defect can capture a hole from the valence-band top, which frees 2.11 eV. The atoms then move, by 1.5 amu^½ Å in mass-weighted distance, and give 0.57 eV to phonons, so the emission peaks at 1.55 eV. Of that relaxation, 0.21 eV is the correction for the cell's size, mostly for the ions' polarisation beyond it. The motion and its forces are only those within the cell. By the forces that set off that motion, the phonons' mean energy is 70 meV, and so the Huang–Rhys factor is 8.1. That makes the band 0.47 eV wide at half its height in the cold, and 0.50 eV at 300 K. The two states' parabolas cross 1.1 eV up, which is the classical barrier to capture without light. Any error in HSE06's gap passes into these energies. Stiff modes rule the phonons' mean energy, so the Huang–Rhys factor is a lower bound. This hybrid's light, as it's calculated here, wasn't checked against measurement.", "At a charge of +5 the search's last stage found a form 0.5 eV lower in PBEsol. It isn't counted, since it moved atoms too far out for this cell, may have distorted the crystal as a whole, or didn't settle in r²SCAN, so such a state isn't ruled out, and the energy and levels at that charge may be off by as much.", "HSE06 often makes so wide a gap too narrow, by a few tenths of an eV or, in the widest, by over 2 eV, so levels may lie further from one edge or both than is given, and one just inside the true gap may be missed.", "At a charge of +3 and +4 it has moved so far that it is really an interstitial beside a vacancy."], "on DD-RSH-CAM": ["Our DFT code then relaxed the perfect cell and eight of the defect's structures in DD-RSH-CAM, on the same lattice. The perfect cell's atoms moved by up to 0.01 Å, which gained 0.03 eV, and the defect's structures were given the same moves beforehand. The valence-band top and the gap of 4.26 eV are DD-RSH-CAM's by our DFT code for the crystal's own cell, whose atoms were relaxed likewise, but on a k-mesh and with its symmetry kept. That widened the gap by 0.04 eV. DD-RSH-CAM's share of exact exchange falls from 100% at short range to 20% at long range, which is the inverse of the crystal's electronic permittivity, and is half way between at 0.3 Å.", "The study in r²SCAN has these doubts. At a charge of +4 the last hole lies on the host, is repelled by the defect, and is bound by less than the valence-band top moves from r²SCAN to HSE06, so that charge isn't counted. The closed shell at a charge of +1 came out unstable beside a stable open one, from whose structure it may not have been started. So a lower form or spin of it may have been missed, and its energy and levels aren't settled. That charge may be the lowest in mid-gap, so the energy there isn't settled. Whether a charge more positive than +3 is stable isn't known, since that turns on an energy that this method can't give. The hybrid started only from its structures, so a level beside a charge of +1 isn't settled here either.", "A charge of +5 or +4 isn't counted, since in r²SCAN the last carrier at +4 lies on the host, and is repelled by the defect.", "At each structure's end our DFT code searched for a lower electronic state, with the net spin free. The atoms were held in that search, so it can miss a state that is lower only once they have moved. For the states that count it found none more than 0.03 eV lower.", "With r²SCAN, VASP also relaxed the states that are stable or nearly so in a larger supercell, of 144 atoms whose images lie 12.4 Å apart, and corrected them likewise. That changed their energies by −0.35 eV at +5, −0.32 eV at +4, −0.19 eV at +3, −0.08 eV at +2, −0.04 eV at +1, 0.00 eV at 0 and −0.02 eV at −1. DD-RSH-CAM wasn't run in that cell, and its energies at those charges are given the same changes. A still larger cell might move a level by up to as much again, either way. Any other charge takes the change of the nearest one that was repeated without a trapped carrier. Where its own hole is spread and not trapped, that state takes the change of the one without it.", "As the Fermi level rises through the gap, the defect's charge seems to go from +5 to +4, then +3, then 0, then −1. (+5/+4) isn't settled, and came out 0.12 eV above the valence-band top and 4.14 eV below the conduction-band bottom. (+4/+3) isn't settled, and came out 0.99 eV above the valence-band top and 3.27 eV below the conduction-band bottom. (+3/0) isn't settled, and came out 2.14 eV above the valence-band top and 2.12 eV below the conduction-band bottom. It takes more than one electron at once (negative U), and there the charge +2 lies 0.03 eV higher and +1 lies 0.16 eV higher. (0/−1) lies 2.63 eV above the valence-band top and 1.63 eV below the conduction-band bottom.", "Counting from the valence-band top, the study from r²SCAN's energies, in HSE06's gap of 3.7 eV, has (+4/+3) at 0.57 eV; (+3/+2) at 1.19 eV; (+2/0) at 1.70 eV; (0/−1) at 2.25 eV. That puts (+4/+3) 3.14 eV, (+3/+2) 2.52 eV, (+2/0) 2.01 eV and (0/−1) 1.46 eV below HSE06's conduction-band bottom. Not all of that study's levels are settled.", "At a charge of −1, it has 2 Al at 1.90 Å and 2 Y at 2.13 Å, where N had 2 Al at 1.85 Å and 2 Y at 2.12 Å. At a charge of 0, with one unpaired electron and 58% of the atoms' spin on one C, it has 2 Al at 1.95 Å and 2 Y at 2.18 Å, where N had 2 Al at 1.85 Å and 2 Y at 2.12 Å.", "At a charge of +1 it can rearrange, but the best such structure that was found misses being stable by 0.16 eV where it comes nearest: it has 1 N at 1.61 Å and 2 Al at 1.90 to 1.97 Å, where N had 2 Al at 1.85 Å and 2 Y at 2.12 Å (of which 2 Y are now 2.40 Å away), and lies 0.7 Å off the site.", "The defect's own relaxation in DD-RSH-CAM gained 0.13 eV at +5, 0.13 eV at +4, 0.15 eV at +3, 0.02 eV at +2, 0.02 eV at +1, 0.02 eV at 0 and 0.02 eV at −1.", "At a charge of −1 the defect can capture a hole from the valence-band top, which frees 2.63 eV. The atoms then move, by 1.5 amu^½ Å in mass-weighted distance, and give 0.57 eV to phonons, so the emission peaks at 2.06 eV. Of that relaxation, 0.21 eV is the correction for the cell's size, mostly for the ions' polarisation beyond it. The motion and its forces are only those within the cell. By the forces that set off that motion, the phonons' mean energy is 71 meV, and so the Huang–Rhys factor is 8.1. That makes the band 0.47 eV wide at half its height in the cold, and 0.51 eV at 300 K. The two states' parabolas cross 1.8 eV up, which is the classical barrier to capture without light. Any error in DD-RSH-CAM's gap passes into these energies. Stiff modes rule the phonons' mean energy, so the Huang–Rhys factor is a lower bound. This hybrid's light, as it's calculated here, wasn't checked against measurement.", "At a charge of +5 the search's last stage found a form 0.5 eV lower in PBEsol. It isn't counted, since it moved atoms too far out for this cell, may have distorted the crystal as a whole, or didn't settle in r²SCAN, so such a state isn't ruled out, and the energy and levels at that charge may be off by as much. That near the valence-band top, and at so high a charge, (+5/+4) may not lie in the gap at all, given the error of the correction for the cell's size. At a charge of +5 the correction for the cell's size is 4.5 eV. It takes the charge as a point, and hasn't been tested here at so high a charge, so what rests on that state is less sure than usual.", "No charge more positive than +5 was calculated, though it may reach one, so a level may be missing, and the formation energy too high.", "At a charge of +3, +4 and +5 it has moved so far that it is really an interstitial beside a vacancy."]}, "run_times": ["HSE06 single point, with a search for lower states, in our DFT code, 2 runs (72 atoms): 175 to 297 s each on 8 vCPUs (AMD EPYC, Intel Xeon).", "HSE06 relaxation, with a search for lower states, in our DFT code, 9 runs (72 atoms): 117 to 1,529 s each on 8 vCPUs (AMD EPYC, Intel Xeon).", "HSE06 band edges of the host in our DFT code (8 atoms): 15 s on 16 vCPUs (AMD EPYC).", "HSE06 relaxation of the host's own cell in our DFT code (8 atoms): 34 s on 8 vCPUs (AMD EPYC).", "HSE06 band edges of the host in our DFT code (8 atoms): 35 s on 8 vCPUs (Intel Xeon).", "DD-RSH-CAM single point, with a search for lower states, in our DFT code, 2 runs (72 atoms): 261 to 1,096 s each on 8 vCPUs (AMD EPYC, Intel Xeon).", "DD-RSH-CAM relaxation, with a search for lower states, in our DFT code, 9 runs (72 atoms): 179 to 1,722 s each on 8 vCPUs (AMD EPYC, Intel Xeon).", "DD-RSH-CAM band edges of the host in our DFT code (8 atoms): 25 s on 16 vCPUs (AMD EPYC).", "DD-RSH-CAM relaxation of the host's own cell in our DFT code (8 atoms): 42 s on 8 vCPUs (AMD EPYC).", "DD-RSH-CAM band edges of the host in our DFT code (8 atoms): 39 s on 8 vCPUs (AMD EPYC).", "HSE06 single point of a reference in our DFT code, 2 runs (2 to 4 atoms): 8 to 26 s each on 8 vCPUs (AMD EPYC).", "r²SCAN single point, with a search for lower states, in our DFT code, 6 runs (72 atoms): 29 to 246 s each on 8 vCPUs (AMD EPYC, Intel Xeon).", "r²SCAN single point of a reference in our DFT code, 2 runs (2 to 4 atoms): 3 to 4 s each on 8 vCPUs (AMD EPYC).", "G₀W₀ of the host in our DFT code (8 atoms): 34 s on 16 vCPUs (Intel Xeon).", "G₀W₀ of a doped supercell in our DFT code, 3 runs (72 atoms): 42 to 134 s each on 16 vCPUs (AMD EPYC)."]}